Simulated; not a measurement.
{"formula": "YAg2SbS4", "space_group": "P2/m", "property": "Seebeck coefficient against doping and temperature", "of": {"carriers": "electrons"}, "method": {"name": "Boltzmann equation at a constant relaxation time, on HSE06's bands with spin–orbit coupling, as our own script fitted them to its levels and r²SCAN's", "program": "The DFT code and BoltzTraP2 26.3.1", "known_error": "In our tests on 16 doped crystals with gaps under 1 eV in r²SCAN, it missed 66 measured coefficients by 20 μV/K in the median, and nine in ten by under 70."}, "notes": ["BoltzTraP2 interpolated the bands from 607 k-points that symmetry leaves distinct, and misses further points near the edges by about 1 meV.", "Each mass is that of one parabolic band with as many electrons and the same conductivity or Seebeck coefficient. Those are of the electrons alone, and count the undoped crystal's own among them.", "The values without an axis are for grains of all orientations side by side. In so low a symmetry the axes are the conductivity's principal ones, which are found anew at each doping and temperature.", "While one sign of carrier conducts, the coefficient depends on how the relaxation time changes with energy, and not on its length. The second set of values has scattering in proportion to the density of states, which in doped crystals missed measurements by more, nearly always falling short, and sometimes had the wrong sign.", "Doping only moves the Fermi level in the static crystal's bands, which is crude at 10²¹ per cm³. Phonon drag and polarons are left out, and whether the crystal can be so doped or so heated isn't calculated.", "The remaining notes are on the crystal's structure and ground state.", "r²SCAN puts Cu's and Ag's filled d levels too high, so such a compound's gap is typically 0.6 to 1.1 eV too narrow, and can close."], "caution": "Some of these results are doubtful; see the notes after them.", "structure": {"cell": {"a": 6.645, "b": 3.972, "c": 6.937, "beta": 110.98}, "sites": [["Ag", "1a", 0, 0, 0], ["Ag", "1f", 0, 0.5, 0.5], ["Y", "1e", 0.5, 0.5, 0], ["Sb", "1g", 0.5, 0, 0.5], ["S", "2m", 0.259, 0, 0.7496], ["S", "2n", 0.2531, 0.5, 0.2466]], "relaxed_in": "r²SCAN", "starting_structure": "a calculated one from the Alexandria database"}, "values": {"net_doping_per_cm3": [1e+18, 1e+19, 1e+20, 1e+21], "seebeck_coefficient_microvolt_per_K": {"300 K": [-391, -209, -76, -38], "600 K": [-508, -315, -155, -69], "900 K": [-468, -393, -219, -94]}, "seebeck_coefficient_with_scattering_by_density_of_states_microvolt_per_K": {"300 K": [-294, -135, -38, -18], "600 K": [-417, -229, -77, -29], "900 K": [-389, -290, -119, -38]}, "seebeck_coefficient_by_axis_microvolt_per_K": {"best conducting": {"300 K": [-396, -213, -78, -37], "600 K": [-510, -317, -153, -66], "900 K": [-531, -391, -215, -88]}, "second": {"300 K": [-390, -209, -75, -38], "600 K": [-506, -314, -155, -73], "900 K": [-362, -392, -221, -101]}, "third": {"300 K": [-377, -198, -74, -40], "600 K": [-503, -312, -161, -74], "900 K": [-453, -400, -231, -102]}}, "conductivity_over_relaxation_time_1e18_per_ohm_m_s": {"300 K": [0.11, 1.0, 9.3, 81], "600 K": [0.097, 0.96, 9.1, 79], "900 K": [0.11, 0.91, 8.8, 76]}, "conductivity_over_relaxation_time_by_axis_1e18_per_ohm_m_s": {"best conducting": {"300 K": [0.17, 1.7, 16, 130], "600 K": [0.16, 1.6, 16, 130], "900 K": [0.17, 1.5, 15, 120]}, "second": {"300 K": [0.087, 0.84, 7.6, 68], "600 K": [0.079, 0.79, 7.4, 67], "900 K": [0.097, 0.74, 7.1, 65]}, "third": {"300 K": [0.057, 0.53, 4.3, 44], "600 K": [0.048, 0.48, 4.4, 43], "900 K": [0.056, 0.46, 4.4, 42]}}, "undoped_seebeck_coefficient_microvolt_per_K": {"600 K": 40, "900 K": 20}, "undoped_seebeck_coefficient_with_scattering_by_density_of_states_microvolt_per_K": {"600 K": 64, "900 K": -22}, "undoped_seebeck_coefficient_by_axis_microvolt_per_K": {"best conducting": {"600 K": 412, "900 K": 259}, "second": {"600 K": -482, "900 K": -270}, "third": {"600 K": 34, "900 K": 75}}, "undoped_conductivity_over_relaxation_time_1e18_per_ohm_m_s": {"600 K": 0.0021, "900 K": 0.059}, "undoped_conductivity_over_relaxation_time_by_axis_1e18_per_ohm_m_s": {"best conducting": {"600 K": 0.003, "900 K": 0.076}, "second": {"600 K": 0.0021, "900 K": 0.069}, "third": {"600 K": 0.001, "900 K": 0.032}}, "undoped_carriers_of_each_sign_per_cm3": {"600 K": 1e+16, "900 K": 3.2e+17}, "fermi_level_above_the_conduction_band_bottom_eV": {"300 K": [-0.04, 0.03, 0.16, 0.44], "600 K": [-0.16, -0.03, 0.13, 0.43], "900 K": [-0.29, -0.12, 0.09, 0.42]}, "conductivity_mass_in_electron_masses": {"300 K": [0.27, 0.28, 0.3, 0.35], "600 K": [0.29, 0.29, 0.31, 0.36], "900 K": [0.31, 0.31, 0.32, 0.37]}, "seebeck_mass_in_electron_masses": {"300 K": [0.45, 0.48, 0.57, 1.3], "600 K": [0.56, 0.57, 0.69, 1.2], "900 K": [0.71, 0.72, 0.81, 1.1]}, "highest_power_factor_over_relaxation_time_1e10_W_per_m_K2_s": {"300 K": 13, "600 K": 40, "900 K": 71}, "doping_at_that_power_factor_per_cm3": {"300 K": 7e+20, "600 K": 7e+20, "900 K": 7e+20}, "seebeck_coefficient_at_that_power_factor_microvolt_per_K": {"300 K": -47, "600 K": -85, "900 K": -115}, "with_a_coefficient_of_at_least_100_microvolt_per_K": {"highest_power_factor_over_relaxation_time_1e10_W_per_m_K2_s": {"300 K": 5.5, "600 K": 38}, "doping_at_that_power_factor_per_cm3": {"300 K": 4e+19, "600 K": 4e+20}, "seebeck_coefficient_at_that_power_factor_microvolt_per_K": {"300 K": -115, "600 K": -100}}, "gap_of_these_bands_eV": 0.79}, "ground_state": {"method": "r²SCAN", "program": "dft", "energy_above_hull_meV_per_atom": 53, "magnetic_order": "none"}, "notes_on_the_results": {"notes": ["The bands are r²SCAN's, corrected by a fit to HSE06's own levels at 46 k-points. Near the edges the fit misses a point that is left out of it by about 4 meV, on average.", "The bands have a gap of 0.79 eV, against a gap of 0.47 eV in r²SCAN with spin–orbit coupling. HSE06 was made self-consistent on a thin k-mesh, which can widen a narrow gap by about 0.05 eV.", "Within 0.3 eV of their bottom, the conduction bands have minima at the zone-boundary point k = (0, 0, 0.5) (one valley), at the zone-boundary point k = (0.5, 0, 0) (one valley, 0.03 eV higher) and at a point near k = (0.23, 0.22, −0.23) (4 valleys, 0.24 eV higher). Here k is in the reciprocal axes of the conventional cell. Valleys with a barrier of under 15 meV between them count as one.", "The undoped crystal's own electrons and holes change the coefficient by 10 μV/K or more up to 10¹⁸ per cm³ at 900 K, and the second set's often at heavier doping and lower temperature too. Those values hang on the gap, and on giving electrons and holes the same relaxation time.", "The undoped values hang on the gap, and the coefficient above all on the assumption that electrons and holes have the same relaxation time. At 900 K the two sets disagree even in its sign, so the bands alone don't settle it. At 600 K they hold only for a perfect crystal, since a real one's defects can outnumber so few carriers. At 300 K the gap is too wide for the sums to give them.", "The highest power factor is sought among the dopings of 10¹⁷ to 10²¹ per cm³ that give the coefficient the carriers' own sign, and leave the Fermi level within 0.5 eV of the gap. At 300 and 600 K its coefficient is under 100 μV/K in size, so the carriers' own conduction of heat would leave a poor thermoelectric."]}, "run_times": {"this_property": ["r²SCAN+SOC single point with band energies, 8 runs (8 atoms, 120 k-points): from 6 s (bands at 14 k-points) to 67 s (bands at 132 k-points) on 16 vCPUs, summing to 2.8 min.", "Gaussian-process model of a hybrid's correction to the bands, 3 runs: 2 s each on 4 vCPUs (AMD EPYC), summing to 6 s.", "HSE06+SOC single point with band energies, 2 runs (8 atoms, 30 k-points, light settings): 38 s (bands at 15 k-points) and 2.4 min (bands at 19 k-points) on 16 vCPUs.", "BoltzTraP2, band interpolation and Boltzmann transport (8 atoms, 4 bands, 607 irreducible k-points): 8 s on 4 vCPUs (AMD EPYC).", "BoltzTraP2, band interpolation and search for valleys (8 atoms, 4 bands, 607 irreducible k-points): 7 s on 4 vCPUs (AMD EPYC).", "Together these used 96 vCPU-minutes."]}}